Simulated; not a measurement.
{"formula": "MgSn(SO4)2", "space_group": "C2/m", "property": "electric field gradients and quadrupole couplings", "method": {"name": "r²SCAN", "program": "dft", "known_error": "In our tests on 74 crystals, 83 quadrupole couplings of various elements lay typically 10% from the measured ones, and within 25% four times in five, though small ones can be far off."}, "notes": ["The gradients are for atoms at rest. Vzz is the tensor's principal value of largest size. A coupling is the size of eQVzz/h, for the isotope's tabulated quadrupole moment Q (Stone, IAEA, INDC(NDS)-0833, 2021). A site's number counts its element's sites in the structure's order.", "Spin–orbit coupling is left out, which can move the gradients at and beside Sn. In our tests it moved some heavy elements' by next to nothing, and Bi's in Bi₂Se₃ by over half.", "The remaining notes are on the crystal's structure and ground state.", "The gap in r²SCAN is typically 20 to 30% too narrow, by our tests."], "values": {"sites": {"Mg": {"Vzz_1e21_V_per_m2": -0.99, "asymmetry": 0.05, "Vzz_axis": "towards a neighbouring O", "isotope": "25Mg", "quadrupole_coupling_size_MHz": 4.75, "highest_NQR_line_MHz": 1.42}, "Sn": {"Vzz_1e21_V_per_m2": -6.72, "asymmetry": 0.12}, "S": {"Vzz_1e21_V_per_m2": -0.95, "asymmetry": 0.79, "isotope": "33S", "quadrupole_coupling_size_MHz": 1.6, "highest_NQR_line_MHz": 0.877}, "O1": {"Vzz_1e21_V_per_m2": 13.7, "asymmetry": 0.14, "isotope": "17O", "quadrupole_coupling_size_MHz": 8.5, "highest_NQR_line_MHz": 2.54}, "O2": {"Vzz_1e21_V_per_m2": 13.4, "asymmetry": 0.16, "isotope": "17O", "quadrupole_coupling_size_MHz": 8.27, "highest_NQR_line_MHz": 2.47}, "O3": {"Vzz_1e21_V_per_m2": 13.7, "asymmetry": 0.23, "isotope": "17O", "quadrupole_coupling_size_MHz": 8.48, "highest_NQR_line_MHz": 2.52}}}, "structure": {"cell": {"a": 8.174, "b": 5.226, "c": 7.344, "beta": 92.96}, "sites": [["Mg", "2a", 0, 0, 0], ["Sn", "2c", 0, 0, 0.5], ["S", "4i", 0.3643, 0, 0.223], ["O", "4i", 0.2382, 0, 0.0764], ["O", "4i", 0.2991, 0, 0.4071], ["O", "8j", 0.0307, 0.2678, 0.7925]], "relaxed_in": "r²SCAN", "starting_structure": "a calculated one from the Alexandria database"}, "ground_state": {"method": "r²SCAN", "program": "dft", "energy_above_hull_meV_per_atom": 51, "magnetic_order": "none"}, "run_times": {"this_property": ["r²SCAN single point with electric field gradients (12 atoms, 256 k-points): 19 s on 4 vCPUs (AMD EPYC)."]}}